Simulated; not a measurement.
{"formula": "Sc2O3", "space_group": "Ia-3", "property": "point defect", "of": {"defect": "interstitial Al"}, "method": {"name": "r²SCAN supercell at one k-point, searched from several starting structures in PBEsol, relaxed in VASP, given its energies by single points in our DFT code, corrected for its size, and set against HSE06's band edges, with VASP's changes of energy in a larger supercell of 160 atoms", "program": "VASP 6.6.1 for the supercells' structures, with our DFT code for their energies, our DFT code for the band edges and the permittivity, and pydefect 0.10.1 for the correction", "known_error": "This sort of defect wasn't checked systematically, but donors' levels deeper than 0.1 eV were 0.4 eV from measured ones on average, and anion vacancies' 0.6 eV; formation energies were 0.5 eV off for Schottky and Frenkel pairs, nearly all in halides, and a like calculation of neutral oxygen vacancies was 0.8 eV off; those tests had no larger supercell. All those tests but the oxygen vacancies' had VASP's energies for the supercells, and not our DFT code's. The cells weren't relaxed again in our DFT code, which would usually change the energies only slightly. A capture's relaxation and emission peak are more sensitive to that."}, "notes": ["The remaining notes are on the crystal's structure and ground state.", "The gap in r²SCAN is typically 20 to 30% too narrow, by our tests."], "caution": "Some of these results are doubtful; see the notes after them.", "structure": {"cell": {"a": 9.836}, "sites": [["Sc", "8a", 0, 0, 0], ["Sc", "24d", 0.2859, 0, 0.25], ["O", "48e", 0.0955, 0.1415, 0.6312]], "relaxed_in": "r²SCAN", "starting_structure": "a measured one from the Crystallography Open Database"}, "values": {"host_band_gap_eV": 5.7, "stable_charges": null, "transition_levels": [{"charges": "+3/+1", "above_valence_band_eV": null, "below_conduction_band_eV": null}, {"charges": "+1/0", "above_valence_band_eV": null, "below_conduction_band_eV": null}, {"charges": "0/-1", "above_valence_band_eV": null, "below_conduction_band_eV": null}], "formation_energy_with_fermi_level_at_valence_band_top_eV": {"+3": -8.31, "+1": 0.61, "0": null, "-1": 10.22}, "formation_energy_with_fermi_level_in_mid_gap_eV": 0.23, "growth_for_these_energies": {"favours_the_defect": "most", "chemical_potentials_from_elements_at_0_K_eV": {"Al": -0.14}, "in_equilibrium_with": ["solid ScAl₃ from the Materials Project", "solid Sc₃AlO₆ from Alexandria"]}, "unpaired_electrons": {"+3": 0, "+1": 0, "0": null, "-1": 0}}, "ground_state": {"method": "r²SCAN", "program": "our DFT code", "energy_above_hull_meV_per_atom": 0, "magnetic_order": "none"}, "notes_on_the_results": {"notes": ["Charges from +3 to −1 were calculated, in a supercell of 80 atoms whose images lie 9.8 Å apart. There, at one mean-value k-point, away from Γ, VASP relaxed 16 defect structures with PBEsol, and then, with r²SCAN, the best at each charge that the defect held. A relaxation stops, often at its first step in the second functional, once it is predicted to gain under 4 meV more in the first or 8 meV in the second, and that gain is counted. One that runs out of steps may have up to 50 meV left. The size correction (after Kumagai and Oba) uses a static permittivity of 15.6.", "Aligned by the mean electrostatic potential, HSE06's valence-band top lies 0.68 eV below r²SCAN's, and its conduction-band bottom 0.57 eV above r²SCAN's, whose gap is 4.45 eV with the supercell's settings. Unless it is said below, a deep level stays put while those edges move, so its depth changes by that edge's shift.", "The formation energies and levels are from single points in our DFT code with r²SCAN, at the same k-point, on the structures that VASP relaxed: the perfect cell's and the defect's at charges of +3, +2, +1, 0 and −1, and also as the trapped electron distorts it. The elements' energies are our DFT code's too, as the chemical potentials are. The structures, the spins, the orbitals that decide which states count, the changes in the larger supercell and the relaxation that follows a capture are VASP's. So are r²SCAN's own gap and band edges above, and the energy by which the perfect crystal traps a carrier, which therefore compares only roughly with the energies here.", "With r²SCAN, VASP also relaxed the states that are stable or nearly so in a larger supercell, of 160 atoms whose images lie 13.9 Å apart, and corrected them likewise. That changed their energies by +0.04 eV at +3, +0.01 eV at +2, +0.07 eV at +1, −0.01 eV at 0 and −0.06 eV at −1. The results include those changes, while the structures, the relaxation that follows a capture and any other state's energy are the first cell's.", "At a charge of +3, it has 6 O at 1.94 Å. At a charge of +1, it has 3 O at 1.80 Å, and one Sc atom has moved 0.8 Å away from it. At a charge of 0, with one unpaired electron and 57% of the atoms' spin on one Sc, it has 3 O at 1.81 Å, and one Sc atom has moved 0.9 Å away from it. At a charge of −1, it has 3 O at 1.81 Å, and one Sc atom has moved 0.9 Å away from it.", "From its element at 0 K, whatever else that would form, it costs 0.14 eV less.", "With the Fermi level at the valence-band top, the formation energy is −3.56 eV at a charge of +2. By these runs that charge is never stable.", "O₂ is taken as no richer than at 1000 K and 1 bar, and all else is at 0 K. With the Fermi level near enough to the valence-band top its energy is below zero, so it would form until it had pushed the Fermi level back.", "The size correction reaches 1.5 eV in the first supercell, so the energy at a charge of +3 is less sure. Each charge's spin was chosen at a k-point that splits degenerate levels, and in PBEsol unless another came close there, so a higher one may be the true one. Only its likeliest places were calculated, so a lower one may have been missed. Only the nearest neighbours are listed, so longer bonds may be left out. HSE06 often makes so wide a gap too narrow, by a few tenths of an eV or, in the widest, by over 2 eV, so levels may lie further from one edge or both than is given, and one just inside the true gap may be missed. The edges' error also passes into the formation energies of charged states, and of those with a shallow or localised carrier.", "The functionals r²SCAN, HSE06 and DD-RSH-CAM agree that this defect can turn positive (a donor level) or negative (an acceptor level), and that it is stable at a charge of +3, +1, 0 and −1. A level counts here however deep it is, and needn't dope the crystal. Of the levels that can be compared, (0/−1) differs most: r²SCAN, HSE06 and DD-RSH-CAM put it 89%, 92% and 86% of the way up their gaps, and differ by 6% of the gap. These results aren't independent: each hybrid starts from r²SCAN's structures and spins and tries no other charge, and r²SCAN takes HSE06's band edges. The programs differ too, since r²SCAN's energies are our DFT code's and a hybrid's are VASP's, which can account for part of any disagreement. In r²SCAN, the two programs put this defect's levels up to 0.04 eV apart, or 0.8% of the gap.", "At some charges this defect may be lower with a carrier that traps itself beside it, since such a trap wasn't sought at every charge. So the values that this is likeliest to change aren't given, and the others are for the structures that were found.", "The remaining notes are on the crystal's structure and ground state.", "Only estimates put some other structures of this formula higher, so one may still be lower. They rest partly on a stored DFT result in ABINIT's r²SCAN, shifted by a fit to the scale of our DFT code's r²SCAN, and partly on a structure that a learned potential relaxed, and DFT didn't."]}, "run_times": {"this_property": ["Our DFT code, r²SCAN single point, 8 runs: from 9 s (40 atoms, 3×3×3 k-mesh) to 54 s (81 atoms, 1 k-point, spin-polarised) on 4 vCPUs, summing to 3.8 min.", "Our DFT code, HSE06 single point with band energies (40 atoms, 3×3×3 k-mesh, bands at 3 k-points): 2.1 min on 16 vCPUs (AMD EPYC).", "Our DFT code, r²SCAN single point with band energies (40 atoms, 4×4×4 k-mesh, bands at 4 k-points): 6 s on 16 vCPUs (AMD EPYC).", "Our DFT code, r²SCAN single point with band energies (40 atoms, 4×4×4 k-mesh, bands at 12 k-points): 34 s on 4 vCPUs (Intel Xeon).", "Our DFT code, r²SCAN DFPT Γ-point phonons, permittivity and Born charges with their ground state (40 atoms, 3×3×3 k-mesh, further k-points of its own for the field's response): 77 s on 16 vCPUs (AMD EPYC).", "pydefect, finite-size charge corrections, 29 runs: 2 to 5 s each on 4 vCPUs, summing to 72 s.", "Its runs, timed or not, include those on the perfect crystal, and any on an element, but not those behind its hull of competing phases."]}}